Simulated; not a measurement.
{"title": "Si₂H₅* + H* → SiH₂* + SiH₄(g), at neighbouring atoms of two dimers in one row (Ge–Si₂H₅ and Ge–H) on otherwise H-covered Si(001)-2×1", "sort": "elimination from an adsorbed fragment", "process": "epitaxy on Si from the vapour, or its doping, pretreatment or contamination", "equation": "Si₂H₅* + H* → SiH₂* + SiH₄(g)", "surface": "H-covered Si(001)-2×1: rows of dimers, eight to a cell. Each dangling bond bears H, except at the reacting site. The site is neighbouring atoms of two dimers in one row (Ge and Ge), of which the first bears Si₂H₅ and the second H. In the equation, * marks a group on the surface.", "series": [{"series": "elimination from an adsorbed fragment, as the reaction changes (crystal: Si; face: (001)-2×1; cover of the other sites: H; site: neighbouring atoms of two dimers in one row; site's atoms: Ge and Ge)", "what_changes": "the reaction", "here": "Si₂H₅* + H* → SiH₂* + SiH₄(g), at neighbouring atoms of two dimers in one row (Ge–Si₂H₅ and Ge–H)"}, {"series": "elimination from an adsorbed fragment, as the site's atoms change (reaction: Si₂H₅* + H* → SiH₂* + SiH₄(g); crystal: Si; face: (001)-2×1; cover of the other sites: H; site: neighbouring atoms of two dimers in one row)", "what_changes": "the site's atoms", "here": "at neighbouring atoms of two dimers in one row (Ge–Si₂H₅ and Ge–H)"}, {"series": "elimination from an adsorbed fragment, as the site changes (reaction: Si₂H₅* + H* → SiH₂* + SiH₄(g); crystal: Si; face: (001)-2×1; cover of the other sites: H; site's atoms: Ge and Ge)", "what_changes": "the site", "here": "at neighbouring atoms of two dimers in one row (Ge–Si₂H₅ and Ge–H)"}], "method": {"slab": "The slab has 7 atomic layers, and was built at the bulk's r²SCAN+rVV10 lattice constants. Its lowest two layers are held, as is the underside's ending of H. The top's reconstruction and cover were chosen, and weren't tested against others. For this record DFT relaxed all but the 64 held atoms of the slab's 166 (Ge₂Si₁₁₂H₅₂), in a periodic cell of 15.37 by 15.37 Å at 90° (2.36 nm²) that is 27.5 Å high.", "dft": "Plane-wave PAW DFT in our DFT code, with a cutoff of 510 eV (around which the plane waves fade out), the single k-point (0.25, 0.25), Gaussian smearing of 0.02 eV and a dipole correction. Each gas is one molecule in a box, at the same cutoff. Structures were converged on r²SCAN+rVV10's own forces, to 0.03 eV/Å unless a doubt says otherwise, by our optimiser, in which a learned potential only chooses the next point. Each energy is then a single point with a search for lower electronic states, magnetic ones included. The values in HSE06-D3(BJ), rev-vdW-DF2 and RPBE are such single points on r²SCAN+rVV10's structures, and not those methods' own minima or saddles. RPBE has no dispersion term, so can put a state that dispersion binds, as it does a large adsorbed molecule, far too high.", "search": "Paths were searched with the potential PET-MAD (PET-MAD-S 1.6, learned from r²SCAN without spin), with D3(BJ) added. From 2 choices of reacting atoms it relaxed 99 poses with the bonds half made, tried to climb from 13 of them to saddles, and drove the bonds from 10 other starts, and found 5 paths, repeats included. The choices were of these sorts: the group's SiH₃ leaves with the other site's H; the group's SiH₃ leaves with the other site's H, and its Si atom bonds to that site. 2 of the lowest paths were then tried in DFT. The record gives one that runs downhill from the gas if there is one, and otherwise the lowest, preferring those without side reactions. Each saddle has a negative curvature in DFT, and was followed down on both sides. A lower path, or another reaction altogether, may exist.", "clusters": "A value “on a cluster” is the slab's in HSE06-D3(BJ), plus the named method's less HSE06-D3(BJ)'s on H16Ge2Si5, which is cut from each structure around the reacting atoms, with H on its 9 cut bonds. A gas is its own cluster. Those runs are our DFT code's, all-electron and scalar-relativistic, with the functionals in x2c-TZVPPall with added diffuse functions, and with no counterpoise correction. CCSD(T) is on restricted Hartree–Fock orbitals, with a frozen core and frozen natural orbitals, in x2c-TZVPPall, and MP2 adds the step to x2c-QZVPPall with diffuse functions, without extrapolating. Whatever the cluster leaves out, such as most of a molecule's binding by dispersion, stays the hybrid's. As a test of the cut, the change from r²SCAN+rVV10 to HSE06-D3(BJ) in the reaction energy differs by 0.05 eV between cluster and slab, or 4% of that value.", "zero_point_terms": "They are harmonic, from the vibrations of 14 atoms at and around the reacting bonds, with all the others held. Each is for r²SCAN+rVV10's own states, and needn't suit a method whose value is between others."}, "known_errors": ["This sort of step hasn't been checked against measurements. Where 17 of our saddles' energies from the gas were set against experiments, mostly for small molecules on silicon and metals, r²SCAN+rVV10 was off by 0.38 eV on average (70% of their mean size), and too low in 16. On the same structures the error was 0.30 eV (55%) in rev-vdW-DF2, 0.28 eV (51%) in RPBE.", "In 94 random steps of this kind, a second search with two to four times the tries found a path more than 0.1 eV lower, or one with no barrier, in 6, where barriers averaged 1.0 eV. Six slower ones hadn't ended, and neither search can find a mechanism that wasn't among its routes.", "On our structures, mostly of non-metals, VASP's single points repeated 133 of r²SCAN+rVV10's barriers to 0.008 eV on average (1% of their mean size), and 159 reaction energies to 0.012 eV (1%). A finer k-mesh moved such values by under 0.01 eV on average (under 1%), and by 0.17 eV at most.", "Energies are electronic ones, extrapolated to no smearing, with no zero-point, thermal or entropy terms and no spin–orbit coupling. They hold for this slab and coverage, and the slab's size wasn't varied for this case."], "reacting_bonds": {"site_and_mechanism": "the group's SiH₃ leaves with the other site's H", "bonds_to_form": ["Si161–H159"], "bonds_to_break": ["Si160–Si161", "Ge15–H159"]}, "outcome": "Two saddles were found on the path.", "values": [{"quantity": "barrier", "definition": "The energy of saddle 1 less that of the surface before the step. It's the path's largest rise from a minimum to a later saddle.", "eV": {"r²SCAN+rVV10": 2.3, "CCSD(T) on a cluster": null, "HSE06-D3(BJ)": 2.32, "rev-vdW-DF2": 2.19, "RPBE": 2.4, "ωB97M-V on a cluster": null}, "agreement": "The slab's 3 methods with dispersion span 0.13 eV, or 6% of r²SCAN+rVV10's value.", "zero_point_term_to_add_eV": {"r²SCAN+rVV10": -0.08}}, {"quantity": "reverse barrier", "definition": "The energy of saddle 1 less that of the path's end. It's the largest such rise on the way back from the path's end.", "eV": {"r²SCAN+rVV10": 1.47, "CCSD(T) on a cluster": null, "HSE06-D3(BJ)": 1.5, "rev-vdW-DF2": 1.5, "RPBE": 1.48, "ωB97M-V on a cluster": null}, "agreement": "The slab's 3 methods with dispersion span 0.03 eV, or 2% of r²SCAN+rVV10's value.", "zero_point_term_to_add_eV": {"r²SCAN+rVV10": -0.08}}, {"quantity": "reaction energy", "definition": "The energy of the products apart less that of the surface before the step. It's negative where the step releases energy. The surface after was relaxed from this path's end, and may not be in its lowest form.", "eV": {"r²SCAN+rVV10": 1.06, "CCSD(T) on a cluster": 1.08, "HSE06-D3(BJ)": 1.15, "rev-vdW-DF2": 0.93, "RPBE": 0.73, "ωB97M-V on a cluster": 1.09}, "agreement": "The slab's 3 methods with dispersion agree on the sign, and span 0.22 eV, or 21% of r²SCAN+rVV10's value. RPBE, without dispersion, has the same sign as r²SCAN+rVV10.", "zero_point_term_to_add_eV": {"r²SCAN+rVV10": -0.04}}, {"quantity": "reaction energy before anything leaves", "definition": "The energy of the path's end less that of the surface before the step.", "eV": {"r²SCAN+rVV10": 0.83, "CCSD(T) on a cluster": 0.79, "HSE06-D3(BJ)": 0.82, "rev-vdW-DF2": 0.7, "RPBE": 0.92, "ωB97M-V on a cluster": 0.78}, "agreement": "The slab's 3 methods with dispersion agree on the sign, and span 0.13 eV, or 16% of r²SCAN+rVV10's value. RPBE, without dispersion, has the same sign as r²SCAN+rVV10.", "zero_point_term_to_add_eV": {"r²SCAN+rVV10": 0.0}}, {"quantity": "desorption energy of what leaves", "definition": "The energy of the products apart less that of the path's end. It includes the surface's relaxation afterwards, and no barrier to it was searched for.", "eV": {"r²SCAN+rVV10": 0.23, "CCSD(T) on a cluster": 0.29, "HSE06-D3(BJ)": 0.33, "rev-vdW-DF2": 0.23, "RPBE": -0.2, "ωB97M-V on a cluster": 0.31}, "agreement": "The slab's 3 methods with dispersion agree on the sign, and span 0.10 eV, or 43% of r²SCAN+rVV10's value. RPBE, without dispersion, has the opposite sign to r²SCAN+rVV10.", "zero_point_term_to_add_eV": {"r²SCAN+rVV10": -0.04}}], "rate_constants": {"about": "log₁₀ of rates in s⁻¹ over one saddle at one site, by harmonic transition-state theory. Each takes its method's energies, and r²SCAN+rVV10's quantum vibrations of the atoms that the zero-point terms cover, with those under 50 cm⁻¹ raised to that. The spread is that of the methods with dispersion. It isn't the whole error, since tunnelling, other paths, anharmonic motion and the other atoms' entropy are left out. None is given where a barrier is too low for the theory, or from a molecule that the method binds by under 3kT. They haven't been checked against measurements, and aren't rates of growth or etching.", "tables": [{"of": "From the surface before the step over saddle 1.", "rates": [{"celsius": 400, "log10_per_second": {"r²SCAN+rVV10": -3.1, "HSE06-D3(BJ)": -3.2, "rev-vdW-DF2": -2.3, "RPBE": -3.8}, "spread_in_decades": 0.9}, {"celsius": 600, "log10_per_second": {"r²SCAN+rVV10": 0.8, "HSE06-D3(BJ)": 0.7, "rev-vdW-DF2": 1.4, "RPBE": 0.2}, "spread_in_decades": 0.7}, {"celsius": 800, "log10_per_second": {"r²SCAN+rVV10": 3.2, "HSE06-D3(BJ)": 3.2, "rev-vdW-DF2": 3.8, "RPBE": 2.8}, "spread_in_decades": 0.6}, {"celsius": 1000, "log10_per_second": {"r²SCAN+rVV10": 4.9, "HSE06-D3(BJ)": 4.9, "rev-vdW-DF2": 5.4, "RPBE": 4.5}, "spread_in_decades": 0.5}]}, {"of": "Backwards from the path's end over saddle 1. The molecule can desorb instead, so this doesn't rank gases by how readily they react.", "rates": [{"celsius": 400, "log10_per_second": {"r²SCAN+rVV10": 2.4, "HSE06-D3(BJ)": 2.2, "rev-vdW-DF2": 2.2, "RPBE": null}, "spread_in_decades": 0.2}, {"celsius": 600, "log10_per_second": {"r²SCAN+rVV10": null, "HSE06-D3(BJ)": 4.6, "rev-vdW-DF2": null, "RPBE": null}}, {"celsius": 800, "log10_per_second": {"r²SCAN+rVV10": null, "HSE06-D3(BJ)": 6.2, "rev-vdW-DF2": null, "RPBE": null}}]}]}, "notes": ["Where two minima follow each other on the path, the saddle between them wasn't located. They can differ in conformation or in bonding.", "CCSD(T) on a cluster gave no energy for saddle 1 and saddle 2. A closed shell or a doublet on the cluster can't stand for the slab's spin.", "ωB97M-V on a cluster gave no energy for saddle 1 and saddle 2. A closed shell or a doublet on the cluster can't stand for the slab's spin."], "states": {"about": "All of these are r²SCAN+rVV10's, unless a key names another method. An atom's number is its place in the cell, and a bonded neighbour is any atom within about 1.3 times the sum of the covalent radii, which at a saddle can be a mere contact. Energies count from the surface before the step, with any arriving gas far away. An imaginary wavenumber is from DFT's curvature along a direction that the optimiser's model gave, so its size is a lower limit. Stiff vibrations are the harmonic ones above 1300 cm⁻¹, of the atoms around the reacting bonds alone. Bader's charges are left out where their basins were doubtful, and on a slab with covalent bonds between like atoms, where their signs can mislead. Löwdin's are on another scale, and are too positive by the electrons that their orbitals miss, as their mean shows. Atoms' moments are Hirshfeld's. A slab's gap and edges are those of the whole thin slab at its k-points, surface states and underside included, so they aren't the material's own. Those points omit Γ, so they can overstate even the slab's gap, and serve only to compare states. Where a molecule has no bound empty level, its LUMO is a state of its box. The dipole is the whole cell's, and is positive where its positive end is on top.", "in_order": [{"state": "the surface before the step", "is": "a minimum", "energy_eV": 0.0, "lengths_Å": {"Si161–H159": 4.76, "Si160–Si161": 2.33, "Ge15–H159": 1.54}, "stiff_vibrations_per_cm": [2061, 2159, 2180, 2190, 2205, 2215, 2217], "bonded_neighbours_Å": {"Ge15": "H159 1.54, Si27 2.39, Si31 2.39, Si16 2.45", "H159": "Ge15 1.54", "Si160": "H166 1.49, H165 1.49, Si161 2.33, Ge11 2.38", "Si161": "H164 1.49, H163 1.49, H162 1.49, Si160 2.33"}, "loewdin_charges_e": {"Ge15": 0.02, "H159": -0.01, "Si160": 0.28, "Si161": 0.4, "mean of all atoms": 0.04}, "gap_eV": {"r²SCAN+rVV10": 1.99, "HSE06-D3(BJ)": 2.44}, "band_edges_from_the_vacuum_eV": {"r²SCAN+rVV10": {"highest_filled": -5.35, "lowest_empty": -3.36}, "HSE06-D3(BJ)": {"highest_filled": -5.6, "lowest_empty": -3.16}}, "dipole_e_Å": 0.24}, {"state": "the path's start", "is": "a minimum", "energy_eV": -0.02, "lengths_Å": {"Si161–H159": 3.16, "Si160–Si161": 2.34, "Ge15–H159": 1.53}}, {"state": "intermediate 1", "is": "a minimum", "energy_eV": -0.02, "lengths_Å": {"Si161–H159": 3.15, "Si160–Si161": 2.34, "Ge15–H159": 1.53}}, {"state": "saddle 1", "is": "a saddle", "energy_eV": 2.3, "lengths_Å": {"Si161–H159": 1.53, "Si160–Si161": 2.88, "Ge15–H159": 2.39}, "angles_deg": {"Si160–Si161–H159": 69, "Ge15–H159–Si161": 119}, "imaginary_wavenumber_per_cm": 283, "stiff_vibrations_per_cm": [1905, 2127, 2157, 2170, 2176, 2198, 2209], "bonded_neighbours_Å": {"Ge15": "Si27 2.38, Si31 2.40, Si16 2.45", "H159": "Si161 1.53", "Si160": "H166 1.49, H165 1.49, Ge11 2.35, Si161 2.88", "Si161": "H162 1.49, H163 1.49, H164 1.50, H159 1.53, Si160 2.88"}, "loewdin_charges_e": {"Ge15": -0.07, "H159": -0.07, "Si160": 0.33, "Si161": 0.48, "mean of all atoms": 0.04}, "moments_muB": {"cell": 0.0, "Si160": -0.46, "Ge15": 0.39}, "gap_eV": {"r²SCAN+rVV10": 0.95, "HSE06-D3(BJ)": 1.28}, "dipole_e_Å": 0.23}, {"state": "intermediate 2", "is": "a minimum", "energy_eV": 2.14, "lengths_Å": {"Si161–H159": 1.48, "Si160–Si161": 4.23, "Ge15–H159": 3.53}}, {"state": "intermediate 3", "is": "a minimum", "energy_eV": 2.14, "lengths_Å": {"Si161–H159": 1.48, "Si160–Si161": 5.12, "Ge15–H159": 3.38}}, {"state": "saddle 2", "is": "a saddle", "energy_eV": 2.24, "lengths_Å": {"Si161–H159": 1.48, "Si160–Si161": 4.8, "Ge15–H159": 3.43}, "angles_deg": {"Si160–Si161–H159": 92, "Ge15–H159–Si161": 96}, "imaginary_wavenumber_per_cm": 270, "stiff_vibrations_per_cm": [2160, 2178, 2213, 2218, 2223, 2231, 2236], "bonded_neighbours_Å": {"Ge15": "Si27 2.39, Si31 2.42, Si16 2.46", "H159": "Si161 1.48", "Si160": "H166 1.48, H165 1.49, Ge11 2.36", "Si161": "H162 1.48, H163 1.48, H164 1.48, H159 1.48"}, "loewdin_charges_e": {"Ge15": -0.06, "H159": -0.11, "Si160": 0.26, "Si161": 0.53, "mean of all atoms": 0.04}, "moments_muB": {"cell": 0.0, "Si160": -0.63, "Ge15": 0.43}, "gap_eV": {"r²SCAN+rVV10": 0.87, "HSE06-D3(BJ)": 1.2}, "dipole_e_Å": 0.22}, {"state": "the path's end", "is": "a minimum", "energy_eV": 0.83, "lengths_Å": {"Si161–H159": 1.48, "Si160–Si161": 4.03, "Ge15–H159": 3.54}, "stiff_vibrations_per_cm": [2152, 2155, 2176, 2218, 2228, 2233, 2235], "bonded_neighbours_Å": {"Ge15": "Si27 2.39, Si31 2.45, Si160 2.45, Si16 2.45", "H159": "Si161 1.48", "Si160": "H166 1.49, H165 1.49, Ge11 2.44, Ge15 2.45", "Si161": "H163 1.48, H164 1.48, H162 1.48, H159 1.48"}, "loewdin_charges_e": {"Ge15": -0.12, "H159": -0.11, "Si160": 0.38, "Si161": 0.53, "mean of all atoms": 0.04}, "gap_eV": {"r²SCAN+rVV10": 1.94, "HSE06-D3(BJ)": 2.39}, "dipole_e_Å": 0.26, "other_bonds_since_the_reactants": "Ge15–Si160 formed"}, {"state": "the surface after the step", "is": "a minimum", "stiff_vibrations_per_cm": [2153, 2156, 2176], "bonded_neighbours_Å": {"Ge15": "Si27 2.40, Si160 2.45, Si31 2.45, Si16 2.45", "Si160": "H166 1.49, H165 1.49, Ge11 2.45, Ge15 2.45"}, "loewdin_charges_e": {"Ge15": -0.12, "Si160": 0.39, "mean of all atoms": 0.04}, "gap_eV": {"r²SCAN+rVV10": 1.94, "HSE06-D3(BJ)": 2.39}, "band_edges_from_the_vacuum_eV": {"r²SCAN+rVV10": {"highest_filled": -5.32, "lowest_empty": -3.38}, "HSE06-D3(BJ)": {"highest_filled": -5.56, "lowest_empty": -3.17}}, "dipole_e_Å": 0.24, "other_bonds_since_the_reactants": "Ge15–Si160 formed"}, {"state": "the leaving gas", "is": "a molecule of SiH₄", "lengths_Å": {"Si161–H159": 1.48}, "stiff_vibrations_per_cm": [2237, 2242, 2243, 2244], "bonded_neighbours_Å": {"H159": "Si161 1.48", "Si161": "H162 1.48, H163 1.48, H159 1.48, H164 1.48"}, "loewdin_charges_e": {"H159": -0.08, "Si161": 0.56, "mean of all atoms": 0.05}, "homo_lumo_gap_eV": {"r²SCAN+rVV10": 8.81, "HSE06-D3(BJ)": 9.02}}]}, "structures": {"about": "Positions in Å of the reacting groups and the atoms that hold them, with the vacuum along +z. The slab is periodic in its plane, so two bonded atoms may be printed a cell apart. The minima and saddles are r²SCAN+rVV10's.", "the path's start": "Ge11 8.38 7.66 15.05; Ge15 8.40 11.55 15.02; Si16 10.85 11.54 14.99; Si27 7.79 9.60 13.77; Si31 7.79 13.48 13.76; H159 7.87 11.57 16.46; Si160 7.34 7.40 17.18; Si161 6.17 9.30 17.87; H162 5.10 8.93 18.83; H163 7.08 10.28 18.53; H164 5.55 9.95 16.68; H165 6.38 6.28 17.04; H166 8.35 7.00 18.20", "saddle 1": "Ge11 8.41 7.67 15.03; Ge15 8.41 11.53 15.02; Si16 10.86 11.52 14.99; Si27 7.80 9.61 13.74; Si31 7.77 13.48 13.78; H159 7.86 10.48 17.09; Si160 7.55 7.77 17.21; Si161 6.40 10.39 17.51; H162 5.60 9.86 16.38; H163 6.03 9.75 18.81; H164 6.03 11.83 17.68; H165 6.40 6.86 17.46; H166 8.57 7.61 18.28", "saddle 2": "Ge11 8.40 7.74 15.00; Ge15 8.39 11.45 15.04; Si16 10.85 11.51 15.00; Si27 7.81 9.61 13.63; Si31 7.78 13.44 13.82; H159 5.84 13.32 16.37; Si160 7.53 8.59 17.02; Si161 6.23 13.14 17.79; H162 5.72 11.84 18.28; H163 7.71 13.17 17.91; H164 5.64 14.24 18.59; H165 6.31 9.44 16.88; H166 8.50 9.14 17.99", "the path's end": "Ge11 8.39 7.86 15.03; Ge15 8.39 11.35 15.03; Si16 10.84 11.48 14.98; Si27 7.87 9.61 13.47; Si31 7.76 13.41 13.88; H159 5.83 13.38 16.38; Si160 7.58 9.61 16.54; Si161 6.23 13.19 17.79; H162 5.71 11.89 18.28; H163 7.71 13.19 17.89; H164 5.68 14.29 18.62; H165 6.09 9.60 16.44; H166 7.95 9.61 17.99"}, "run_times": ["relaxations with the learned potential PET-MAD and D3(BJ) (166 atoms): 46 s on 8 vCPUs (AMD EPYC).", "search for the step's paths with the learned potential PET-MAD and D3(BJ) (166 atoms): 4,653 s on 16 vCPUs (AMD EPYC).", "r²SCAN+rVV10 relaxation in our DFT code, with the learned potential PET-MAD choosing the steps, 2 runs (161 to 166 atoms): 74 to 104 s each on 16 vCPUs (AMD EPYC, Intel Xeon Platinum 8488C).", "r²SCAN+rVV10 single point in our DFT code, with a search for lower electronic states, 10 runs (161 to 166 atoms): 149 to 772 s each on 16 vCPUs (AMD EPYC, Intel Xeon).", "r²SCAN+rVV10 search for saddles and their ends in our DFT code, with the learned potential PET-MAD choosing the steps (166 atoms): 22,331 s on 16 vCPUs (Intel Xeon 6975P-C).", "r²SCAN+rVV10 relaxation of a molecule in our DFT code, with the learned potential PET-MAD choosing the steps (5 atoms): 41 s on 8 vCPUs (AMD EPYC 9755).", "r²SCAN+rVV10 single point of a molecule in our DFT code, with a search for lower electronic states (5 atoms): 38 s on 8 vCPUs (AMD EPYC 9755).", "rev-vdW-DF2 single point of a molecule in our DFT code, with a search for lower electronic states (5 atoms): 44 s on 8 vCPUs (Intel Xeon).", "RPBE single point of a molecule in our DFT code, with a search for lower electronic states (5 atoms): 29 s on 8 vCPUs (Intel Xeon).", "HSE06-D3(BJ) single point of a molecule in our DFT code, with a search for lower electronic states (5 atoms): 48 s on 8 vCPUs (Intel Xeon).", "rev-vdW-DF2 single point in our DFT code, with a search for lower electronic states (166 atoms): 208 s on 16 vCPUs (AMD EPYC 9755).", "RPBE single point in our DFT code, with a search for lower electronic states (166 atoms): 106 s on 16 vCPUs (Intel Xeon).", "HSE06-D3(BJ) single point in our DFT code, with a search for lower electronic states (166 atoms): 707 s on 16 vCPUs (AMD EPYC).", "rev-vdW-DF2 single points on 4 structures in our DFT code, with a search for lower electronic states (166 atoms): 1,253 s on 16 vCPUs (Intel Xeon).", "RPBE single points on 4 structures in our DFT code, with a search for lower electronic states (166 atoms): 409 s on 16 vCPUs (AMD EPYC).", "HSE06-D3(BJ) single points on 4 structures in our DFT code, with a search for lower electronic states (166 atoms): 3,894 s on 16 vCPUs (Intel Xeon).", "r²SCAN+rVV10 force constants by finite differences in our DFT code, 5 runs (161 to 166 atoms): 634 to 6,185 s each on 16 vCPUs (AMD EPYC, Intel Xeon).", "r²SCAN+rVV10 force constants by finite differences in our DFT code (5 atoms): 121 s on 8 vCPUs (AMD EPYC 9755).", "single points of a molecule or a capped cluster in HSE06-D3(BJ), ωB97M-V, r²SCAN+rVV10, in a triple-zeta basis, in our DFT code, 4 runs (5 to 23 atoms): 12 to 58 s each on 8 vCPUs (Intel Xeon).", "CCSD(T) of a molecule or a capped cluster in a triple-zeta basis, with MP2 in a quadruple-zeta one, in our DFT code, 3 runs (18 to 23 atoms): 82 to 379 s each on 16 vCPUs (AMD EPYC, Intel Xeon).", "CCSD(T) of a molecule or a capped cluster in a triple-zeta basis, with MP2 in a quadruple-zeta one, in our DFT code (5 atoms): 11 s on 8 vCPUs (Intel Xeon)."]}